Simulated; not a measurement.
{"formula": "Li8ThO6", "space_group": "R-3", "property": "spin–orbit splittings at the band edges", "method": {"name": "r²SCAN with spin–orbit coupling", "program": "dft", "known_error": "In our tests on 11 semiconductors with no atom heavier than tellurium, r²SCAN's split-off energies were typically 5% under the measured ones (in Carrier and Wei, arXiv:cond-mat/0403409), while its gaps are usually too narrow, and its spin splittings have had only one test against measurement (Sakano et al., arXiv:1205.3005)."}, "notes": ["The bands, and so the gap, were made self-consistent with spin–orbit coupling, with no atom moved.", "The crystal has an inversion, which with time reversal keeps every level twofold, so no band's spins are split.", "Coordinates of k are in the reciprocal axes of the conventional cell.", "The remaining notes are on the crystal's structure and ground state.", "The gap in r²SCAN is typically 20 to 30% too narrow, by our tests.", "With spin–orbit coupling a gap in r²SCAN is usually too narrow, so it needn't be nearer the real one than the gap without."], "structure": {"cell": {"a": 5.653, "c": 16.527}, "sites": [["Li", "6c", 0, 0, 0.3717], ["Li", "18f", 0.0206, 0.3044, 0.2074], ["Th", "3a", 0, 0, 0], ["O", "18f", 0.0032, 0.3592, 0.7551]], "relaxed_in": "r²SCAN", "starting_structure": "a calculated one from the Alexandria database"}, "values": {"r²SCAN_gap_without_the_coupling_eV": 5.12, "r²SCAN_gap_with_the_coupling_eV": 4.97, "valence_top_at": "zone-boundary point k = (0.5, 0, 0.5)", "conduction_bottom_at": "Γ", "valence_spin_splitting_meV": 0, "valence_spin_splitting_coefficient_α_eV_Å": 0, "conduction_spin_splitting_meV": 0, "conduction_spin_splitting_coefficient_α_eV_Å": 0}, "ground_state": {"method": "r²SCAN", "program": "dft", "energy_above_hull_meV_per_atom": 59, "magnetic_order": "none"}, "notes_on_the_results": {"notes": ["Without the coupling, neither edge is a threefold level that lies clear of the other bands, so no split-off energy is given."]}, "run_times": {"this_property": ["r²SCAN+SOC single point with band energies (15 atoms, 4×4×4 k-mesh, with a search for the band edges over many further k-points): 12 s on 16 vCPUs (Intel Xeon)."]}}